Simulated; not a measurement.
{"formula": "Ba4Ru2WO12", "space_group": "R3m", "property": "magnetic ground state among collinear orders", "method": {"name": "r²SCAN", "program": "dft", "known_error": "On insulators without a U in our tests, it told rightly whether a magnet has a net moment or is an antiferromagnet in 124 of 135, missed measured ordered moments by 0.4 μB on average, and gave an order to 9 of 22 that really have none. Its competing phases and elements may have used one too. Put on one zero, their energies agreed within 0.13 meV per atom in nine of ten, but about one magnetic run in fifty ended in another state."}, "notes": ["The moments are spins alone, and a site's is that within a sphere whose radius is about 0.4 of its atom's shortest bond. That holds only a third to three quarters of a 4d or 5d ion's spin.", "A label such as Ru1 counts that element's sites, in the structure's order.", "The values with spin–orbit coupling rest on a further run, with no atom moved and the spins started along c. All the others leave it out.", "The magnetic orders were compared without spin–orbit coupling, which is strong on Ru, and can change which is lowest."], "caution": "Some of these results are doubtful; see the notes after them.", "values": {"magnetic_order": "ferrimagnetic", "kind_of_order_is_decided_in_this_method": true, "net_moment_μB_per_formula_unit": 0.0, "site_moments_μB": {"Ru1": 1.43, "Ru2": -1.26, "O1": -0.24, "O2": 0.13, "O3": 0.09}, "with_spin_orbit": {"sizes_of_spin_moments_μB": {"Ru": {"from": 1.26, "to": 1.42}, "O": {"from": 0.01, "to": 0.24}}}, "without_it_on_the_same_k_points": {"sizes_of_spin_moments_μB": {"Ru": {"from": 1.26, "to": 1.42}, "O": {"from": 0.0, "to": 0.24}}}, "list_of_orders": [{"order": "the ground state's order (spins opposed in all of the Ru1–Ru2 pairs at 4.11 Å and all at 7.63 Å)", "energy_meV_per_magnetic_atom": -58}, {"order": "spins opposed in all of the Ru1–Ru2 pairs at 4.11 Å and none at 7.63 Å", "energy_meV_per_magnetic_atom": -57}, {"order": "spins opposed in 2/3 of the Ru1–Ru2 pairs at 4.11 Å and 2/3 at 7.63 Å", "energy_meV_per_magnetic_atom": -51}, {"order": "spins opposed in 2/3 of the Ru1–Ru2 pairs at 4.11 Å and 1/3 at 7.63 Å", "energy_meV_per_magnetic_atom": -51}, {"order": "parallel spins", "energy_meV_per_magnetic_atom": 0}]}, "structure": {"cell": {"a": 5.71, "c": 27.923}, "sites": [["Ba", "3a", 0, 0, 0], ["Ba", "3a", 0, 0, 0.1542], ["Ba", "3a", 0, 0, 0.4196], ["Ba", "3a", 0, 0, 0.581], ["Ru", "3a", 0, 0, 0.29], ["Ru", "3a", 0, 0, 0.7086], ["W", "3a", 0, 0, 0.8687], ["O", "9b", 0.1593, 0.8407, 0.7424], ["O", "9b", 0.1617, 0.8383, 0.3289], ["O", "9b", 0.1664, 0.8336, 0.9153], ["O", "9b", 0.1744, 0.8256, 0.5034]], "relaxed_in": "r²SCAN", "starting_structure": "a calculated one from the Open Quantum Materials Database"}, "ground_state": {"method": "r²SCAN", "program": "dft", "energy_above_hull_meV_per_atom": 0}, "notes_on_the_results": {"notes": ["By their coarse meshes of k-points, the list's energies can be several meV off.", "Spins are opposed in all of the Ru1–Ru2 pairs at 4.07 Å and in none of the Ru1–Ru1 pairs at 5.71 Å. The pairs that O bridges at over 140° are Ru–O–Ru at 4.07 Å (177°), all opposed.", "This is the lowest state found from ten collinear starts. The list's distances and energies, per Ru, are from rougher runs with fewer k-points, on the structure relaxed from parallel spins. With the two compared states relaxed and with the full k-points, this state lies 76 meV per Ru below parallel spins. The list leaves out further states, from −50 up.", "Without a U, the gap in r²SCAN of a compound with moments on an open d shell can be several times too narrow."]}}